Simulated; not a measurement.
{"formula": "C8H16LiNO", "space_group": "P-1", "property": "relaxed structure and formation energy", "method": {"name": "r²SCAN+rVV10", "program": "dft", "known_error": "On molecular and organic crystals with hydrogen in our tests, none with a Hubbard U, it put 14 formation energies 0.1 eV per atom below their measured enthalpies, and made volumes 5% too small, on average. Its competing phases and elements may have used any of our builds. Put on one zero, their energies agreed within 0.13 meV per atom in nine of ten, but about one magnetic run in fifty ended in another state."}, "notes": ["The hull is built from a list of measured and predicted phases of these elements, in the same method. Most of those were relaxed by a learned potential and then loosely by DFT, which in a few left the potential's cell as it was.", "The formation energy leaves out zero-point energy, which matters with so much hydrogen.", "The cohesive energy is relative to free atoms, and not to free molecules.", "An organic compound can lie far above the hull and still keep, since its bonds change only over high barriers.", "The groups are judged by their atoms' distances, and leave out bonds to metals.", "A label such as C1 counts that element's sites, in the structure's order.", "The formation energy is relative to bcc Li, graphite, O₂ molecules, N₂ molecules and H₂ molecules.", "Our list of phases has no other structure of this formula, so none was compared.", "In a crystal of molecules, the gap in r²SCAN+rVV10 was typically 35 to 45% narrower than by G₀W₀ in our tests."], "values": {"formation_energy_eV_per_atom": -0.169, "energy_above_hull_meV_per_atom": 214, "cohesive_energy_eV_per_atom": 4.18, "band_gap_eV": 3.13, "gap_is_direct": false, "least_direct_gap_eV": 3.17, "density_g_per_cm3": 1.09, "volume_Å3_per_atom": 8.44, "magnetic_order": "none", "covalent_groups_of_non_metals_per_formula_unit": {"C8H16NO": 1}, "dimensions_of_bonding": 0, "is_polar": false, "nearest_neighbours_Å": {"C–H": 1.09, "C–C": 1.36, "C–O": 1.43, "C–N": 1.46, "Li–O": 1.95}, "neighbours": {"Li": "1 O at 1.95 Å, 1 N at 2.05 Å and 2 C at 2.17 and 2.24 Å [LiONC₂, with angles of 86 to 122°; 4 more C at 2.77 to 2.81 Å]", "C1": "3 H (2 at 1.09 and 1 at 1.10 Å) and 1 N at 1.46 Å", "C2": "3 H (1 at 1.09 and 2 at 1.10 Å) and 1 O at 1.43 Å", "C3": "2 H at 1.10 Å (111° apart), 1 C at 1.44 Å and 2 Li at 2.17 and 2.24 Å", "C4 and C8": "2 H at 1.09 to 1.10 Å (107 to 108° apart), 1 N at 1.46 to 1.48 Å and 1 C at 1.52 Å (N–C–C 110 to 112°)", "C5": "2 H at 1.10 Å (108° apart), 1 O at 1.43 Å and 1 C at 1.52 Å (O–C–C 108°)", "C6": "3 C (1 at 1.36, 1 at 1.44 and 1 at 1.52 Å)", "C7": "2 H at 1.09 Å (117° apart) and 1 C at 1.36 Å", "O": "2 C at 1.43 Å (112° apart) and 1 Li at 1.95 Å", "N": "3 C (2 at 1.46 and 1 at 1.48 Å) and 1 Li at 2.05 Å", "H1, H2, H3, H4, H5, H6, H7, H8, H9, H10, H11, H12, H13, H14, H15 and H16": "1 C at 1.09 to 1.10 Å"}, "shortest_distances_of_other_pairs_Å": {"Li–Li": 2.39}, "lowest_mixture_of_other_formulas": [{"formula": "CH4", "space_group": "I-43m", "share_of_atoms": 0.556, "formation_energy_eV_per_atom": -0.258, "structure_is_from": "the Materials Project"}, {"formula": "C", "share_of_atoms": 0.185}, {"formula": "NH3", "space_group": "P2_13", "share_of_atoms": 0.148, "formation_energy_eV_per_atom": -0.365, "structure_is_from": "the Materials Project"}, {"formula": "LiOH", "space_group": "P4_2/mbc", "share_of_atoms": 0.111, "formation_energy_eV_per_atom": -1.67, "structure_is_from": "our own calculations"}], "energy_above_that_mixture_meV_per_atom": 214}, "structure": {"cell": {"a": 7.174, "b": 7.961, "c": 8.539, "alpha": 107.5, "beta": 100.18, "gamma": 92.12}, "sites": [["Li", "2i", 0.0567, 0.3575, 0.4818], ["C", "2i", 0.1046, 0.3349, 0.8261], ["C", "2i", 0.1729, 0.1142, 0.1866], ["C", "2i", 0.2447, 0.6095, 0.5463], ["C", "2i", 0.2586, 0.1298, 0.6285], ["C", "2i", 0.3002, 0.0912, 0.4538], ["C", "2i", 0.3188, 0.6189, 0.7174], ["C", "2i", 0.3355, 0.7609, 0.8577], ["C", "2i", 0.3739, 0.4444, 0.7396], ["O", "2i", 0.144, 0.1394, 0.3529], ["N", "2i", 0.2077, 0.3111, 0.6893], ["H", "2i", 0.0261, 0.7544, 0.2159], ["H", "2i", 0.0677, 0.4711, 0.8645], ["H", "2i", 0.0512, 0.1618, 0.1224], ["H", "2i", 0.1375, 0.0403, 0.625], ["H", "2i", 0.1909, 0.3096, 0.9355], ["H", "2i", 0.1794, 0.9736, 0.1222], ["H", "2i", 0.2403, 0.7374, 0.5231], ["H", "2i", 0.306, 0.1875, 0.1881], ["H", "2i", 0.312, 0.5169, 0.4548], ["H", "2i", 0.3057, 0.8918, 0.8516], ["H", "2i", 0.3157, 0.9496, 0.4008], ["H", "2i", 0.3814, 0.1031, 0.7123], ["H", "2i", 0.3824, 0.7479, 0.9811], ["H", "2i", 0.4312, 0.1662, 0.4521], ["H", "2i", 0.4443, 0.4616, 0.8694], ["H", "2i", 0.4755, 0.3937, 0.6592]], "relaxed_in": "r²SCAN+rVV10", "before_relaxation": {"source": "a measured one from the Crystallography Open Database", "space_group": "P-1", "cell": {"a": 7.446, "b": 8.187, "c": 8.583, "alpha": 106.77, "beta": 98.97, "gamma": 94.35}, "sites": [["Li", "2i", 0.0582, 0.3626, 0.4841], ["C", "2i", 0.1041, 0.345, 0.8273], ["C", "2i", 0.1759, 0.1218, 0.1949], ["C", "2i", 0.2356, 0.6197, 0.5515], ["C", "2i", 0.2567, 0.1507, 0.6349], ["C", "2i", 0.2999, 0.1123, 0.4637], ["C", "2i", 0.3115, 0.6291, 0.7195], ["C", "2i", 0.3329, 0.7663, 0.856], ["C", "2i", 0.3658, 0.4604, 0.7402], ["O", "2i", 0.1506, 0.1525, 0.3614], ["N", "2i", 0.2058, 0.3254, 0.6917], ["H", "2i", 0.0077, 0.7376, 0.2099], ["H", "2i", 0.0715, 0.4622, 0.8612], ["H", "2i", 0.0725, 0.1562, 0.1315], ["H", "2i", 0.1545, 0.0661, 0.6348], ["H", "2i", 0.1806, 0.3236, 0.9213], ["H", "2i", 0.1827, 0.9991, 0.1453], ["H", "2i", 0.2334, 0.733, 0.5338], ["H", "2i", 0.29, 0.1888, 0.1934], ["H", "2i", 0.2943, 0.5399, 0.4679], ["H", "2i", 0.2958, 0.8723, 0.8473], ["H", "2i", 0.3153, 0.9893, 0.4203], ["H", "2i", 0.3651, 0.1398, 0.7124], ["H", "2i", 0.385, 0.757, 0.9609], ["H", "2i", 0.415, 0.1826, 0.4659], ["H", "2i", 0.4222, 0.4789, 0.8573], ["H", "2i", 0.4584, 0.4213, 0.6712]]}}, "measured": ["Measured at 200 K: a = 7.446 Å, b = 8.187 Å, c = 8.583 Å, α = 106.77°, β = 98.97° and γ = 94.35° (Journal of the American Chemical Society, 2006; COD 4110654). The relaxed volume is 7.2% smaller. In the measured cell, the relaxed fractional coordinates put every atom but H within 0.17 Å of its measured place, and every H within 0.34 Å. A measured place of H is often rough, above all where it was found with X-rays, which hardly see H and put it too near the atom that it is bonded to."], "notes_on_the_results": {"notes": ["DFT reaches this structure both by itself and after a learned potential has taken the relaxation's first steps. No distortion of lower symmetry was looked for, except any that an order of spins or orbitals brings, so the crystal may be unstable against one.", "Its volume ends 7% smaller than in the measured structure from which it began. The calculation leaves out thermal and zero-point expansion.", "The strongest bonds, judged by their lengths, form separate Li₂C₁₆O₂N₂H₃₂ groups, and the shortest contact between those is H–H at 2.12 Å. Between atoms other than H it is C–C at 3.34 Å.", "No moments survive from a start with parallel spins.", "The band gap is indirect, from the zone-boundary point k = (0, 0.5, −0.5) to a point near k = (−0.2, 0.04, 0.22). The least direct gap lies at Γ. Here k is in the reciprocal axes of the conventional cell."]}, "run_times": {"relaxation_and_ground_state": ["The learned potential PET-MAD, first guess at the structure, which DFT may not use (54 atoms): 34 s on 4 vCPUs (AMD EPYC).", "r²SCAN+rVV10 single point, 2 runs (54 atoms, 18 k-points, spin-polarised): 8 s each on 16 vCPUs (AMD EPYC).", "r²SCAN+rVV10 relaxation, 3 runs (54 atoms): from 20 s (18 k-points, 14 steps) to 27 s (18 k-points, 17 steps) on 16 vCPUs (AMD EPYC), summing to 68 s.", "r²SCAN+rVV10 single point with band energies, 3 runs (54 atoms, 36 k-points): from 8 s (bands at 15 k-points) to 12 s (bands at 106 k-points) on 16 vCPUs (AMD EPYC), summing to 31 s.", "Together these used 33 vCPU-minutes."]}}